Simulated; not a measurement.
{"formula": "Cr5B3", "space_group": "I4/mcm", "property": "relaxed structure and ground state", "method": {"name": "vdW-DF-cx", "program": "VASP 6.6.1", "in_general": "The crystal is relaxed with density functional theory in VASP, a plane-wave PAW code, using vdW-DF-cx, a nonlocal van der Waals functional, with spin. DFT starts from a learned potential's guess (PET-MAD or PET-OMat) where that lies near the starting structure, and from the starting structure too where the guess goes far. A few collinear magnetic orders are tried wherever a moment survives, and the relaxation keeps the starting symmetry unless such an order lowers it. All this is at 0 K, for perfectly ordered crystals, without zero-point energy, spin–orbit coupling or a Hubbard U. VASP gives the energies, forces and stresses, and our own optimiser moves the atoms and the cell, with the stress corrected for the finite cutoff."}, "values": {"volume_Å3_per_atom": 9.0, "density_g_per_cm3": 6.74, "formation_energy_eV_per_atom": -0.449, "band_gap_eV": 0.0, "magnetic_order": "none"}, "structure": {"cell": {"a": 5.4, "c": 9.879}, "sites": [["Cr", "4c", 0, 0, 0], ["Cr", "16l", 0.171, 0.671, 0.1465], ["B", "4a", 0, 0, 0.25], ["B", "8h", 0.3813, 0.8813, 0]], "relaxed_in": "vdW-DF-cx", "starting_structure": "a calculated one from the Materials Project", "before_relaxation": {"space_group": "I4/mcm", "cell": {"a": 5.41, "c": 9.864}, "sites": [["Cr", "4c", 0, 0, 0], ["Cr", "16l", 0.1711, 0.6711, 0.146], ["B", "4a", 0, 0, 0.25], ["B", "8h", 0.3819, 0.8819, 0]]}}, "notes_on_the_results": {"notes": ["Relaxed Cr₅B₃: space group I4/mcm, 16 atoms in the primitive cell, 9.00 Å³ per atom, 6.74 g/cm³", "Neighbours: Cr1 has 6 B (4 at 2.16 and 2 at 2.47 Å) and 8 Cr at 2.47 Å [CrB₆ octahedron, uneven bonds]. Cr2 has 5 B (2 at 2.15, 1 at 2.16 and 2 at 2.25 Å) and 11 Cr at 2.37 to 2.89 Å. B1 has 10 Cr (8 at 2.25 and 2 at 2.47 Å). B2 has 1 B at 1.81 Å and 8 Cr (4 at 2.15 and 4 at 2.16 Å).", "Formation energy: −0.449 eV per atom, from antiferromagnetic bcc Cr (space group Im-3m) and α-rhombohedral B (space group R-3m).", "Magnetism: no moments. No lower state came from starting with parallel or opposed spins.", "Band gap (vdW-DF-cx): none, so it is a metal. The density of states at the Fermi level, averaged over about 0.1 eV, is 0.75 per eV per atom."]}, "run_times": {"this_calculation": ["The learned potential PET-OMat, first guess at the structure, which DFT may not use (16 atoms): 9 s on 4 vCPUs (AMD EPYC).", "VASP, vdW-DF-cx single point, 19 runs: from 74 s (16 atoms, 200 k-points, spin-polarised, light settings) to 9.9 min (32 atoms, 100 k-points, spin-polarised, light settings) on 32 vCPUs, summing to 56 min.", "The learned potential PET-OMat, finite-difference Hessian to precondition DFT's relaxation (16 atoms): 10 s on 4 vCPUs (AMD EPYC).", "VASP, vdW-DF-cx relaxation (16 atoms, 147 k-points, 4 steps): 5.5 min on 32 vCPUs (AMD EPYC).", "VASP, vdW-DF-cx single point with band energies (16 atoms, 300 k-points, bands at 90 k-points): 2.5 min on 32 vCPUs (AMD EPYC).", "Together these used 34 vCPU-hours."]}}